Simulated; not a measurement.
{"formula": "TaRuIrGa", "space_group": "I-4m2", "property": "Mössbauer parameters", "of": {"nucleus": "193Ir"}, "method": {"name": "r²SCAN", "program": "dft", "known_error": "These runs use's own PAW data, which differ from the ground state's."}, "notes": ["Spin–orbit coupling is left out, which can move the gradients at and beside Ta and Ir. In our tests it moved some heavy elements' by next to nothing, and Bi's in Bi₂Se₃ by over half.", "The line was fitted to shifts from −2.26 to +0.26 mm/s, so one outside that range may be further off."], "structure": {"cell": {"a": 4.147, "c": 6.904}, "sites": [["Ta", "2a", 0, 0, 0], ["Ru", "2c", 0, 0.5, 0.25], ["Ir", "2d", 0, 0.5, 0.75], ["Ga", "2b", 0, 0, 0.5]], "relaxed_in": "r²SCAN", "starting_structure": "a calculated one from the Alexandria database"}, "values": {"sites": {"Ir": {"isomer_shift_mm_per_s": 0.3, "quadrupole_splitting_mm_per_s": 1.8, "Vzz_1e21_V_per_m2": 11.7, "asymmetry": 0, "Vzz_axis": "along c"}}}, "ground_state": {"method": "r²SCAN", "program": "dft", "energy_above_hull_meV_per_atom": 48, "magnetic_order": "none"}, "notes_on_the_results": {"notes": ["The parameters are for atoms at rest. Velocities are for the γ ray of 73 keV. The splitting has the sign of eQVzz, for the ground level's tabulated quadrupole moment Q of +751 mb (Stone, IAEA, INDC(NDS)-0833, 2021).", "By Löwdin's projections in the DFT code, Ir's d orbitals hold 7.98 electrons, and dxy + dx²−y² − (dxz + dyz)/2 − dz² is −0.07, with z along the axis of Vzz. These counts move charge from anions to cations, so they compare only between sites with like neighbours, and to about 0.03 electron. A positive imbalance makes Vzz more positive, but uneven p orbitals, which aren't counted, often outweigh it.", "The isomer shift is against Ir metal, from the density at the nucleus by a straight line that is fitted to the measured shifts of 7 sites. So few sites make the known error itself unsure, and five of them are complex ions, which we calculated in salts of our own choice."]}, "run_times": {"this_property": ["r²SCAN single point with electric field gradients (4 atoms, 18,000 k-points): 4.1 min on 4 vCPUs (Intel Xeon).", "r²SCAN single point with electric field gradients on a coarser k-mesh as a check (4 atoms, 6,400 k-points): 32 s on 4 vCPUs (Intel Xeon).", "r²SCAN single point (4 atoms, 3,888 k-points): 31 s on 4 vCPUs (AMD EPYC).", "Together these used 21 vCPU-minutes."]}}